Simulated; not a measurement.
{"formula": "LaTaN3", "space_group": "Cm", "property": "dielectric response", "method": {"name": "r²SCAN perturbation theory, at 0 K", "program": "dft"}, "notes": ["The indices and the reflectance, at normal incidence, hold well below the gap and above the vibrations, and the polarisability is by Clausius and Mossotti's relation. A single permittivity is a mean over directions, and the single index and the reflectance follow from the mean electronic permittivity. The principal indices are listed lowest first, and the birefringence is their spread.", "Tensors have x along a and y in the plane of a and b, and a Born tensor is that of the atom at its site's listed position, with a row for each direction of the field. An element's sites are numbered in the structure's order.", "The listed frequencies are harmonic, at Γ and transverse, with each degenerate set given once. Stability away from Γ wasn't calculated.", "The static permittivity is for a cell that keeps its shape, so it leaves out any part from a piezoelectric strain.", "The values leave out spin–orbit coupling.", "The remaining notes are on the crystal's structure and ground state.", "The gap in r²SCAN is typically 20 to 30% too narrow, by our tests."], "caution": "Some of these results are doubtful; see the notes after them.", "values": {"static_permittivity": 34.6, "electronic_permittivity": 8.93, "ionic_permittivity": 25.7, "refractive_index": 2.99, "principal_refractive_indices": [2.913, 3.012, 3.037], "birefringence": 0.125, "reflectance_below_the_gap": 0.248, "electronic_polarisability_Å3_per_formula_unit": 11.8, "static_permittivity_tensor": [[35.5, 0, 3.5], [0, 39.5, 0], [3.5, 0, 28.8]], "electronic_permittivity_tensor": [[9.04, 0, 0.13], [0, 9.22, 0], [0.13, 0, 8.51]], "born_charges_e": [{"site": "La1", "mean": 3.81, "tensor": [[3.53, 0, -0.5], [0, 4.43, 0], [-0.55, 0, 3.48]]}, {"site": "La2", "mean": 4.69, "tensor": [[5.02, 0, 0.59], [0, 4.57, 0], [0.38, 0, 4.48]]}, {"site": "Ta1", "mean": 6.11, "tensor": [[5.73, 0, -0.37], [0, 7.06, 0], [-0.46, 0, 5.54]]}, {"site": "Ta2", "mean": 6.36, "tensor": [[6.09, 0, 0.53], [0, 6.91, 0], [0.81, 0, 6.07]]}, {"site": "N1", "mean": -4.03, "tensor": [[-3.4, 0, -1.02], [0, -5.97, 0], [-0.6, 0, -2.72]]}, {"site": "N2", "mean": -3.33, "tensor": [[-4.19, 0, 0.61], [0, -2.54, 0], [-0.27, 0, -3.27]]}, {"site": "N3", "mean": -2.14, "tensor": [[-1.33, 0, -0.91], [0, -1.58, 0], [0.08, 0, -3.51]]}, {"site": "N4", "mean": -3.87, "tensor": [[-4.98, 0, 1.06], [0, -3.53, 0], [1.11, 0, -3.11]]}, {"site": "N5", "mean": -3.48, "tensor": [[-3.53, 0, 1.04], [0, -2.97, 0], [0.77, 0, -3.96]]}, {"site": "N6", "mean": -4.1, "tensor": [[-2.94, 0, -1.03], [0, -6.38, 0], [-1.27, 0, -2.99]]}], "infrared_active_frequencies_cm-1": [91, 112, 115, 122, 130, 141, 164, 180, 195, 293, 296, 339, 349, 371, 371, 409, 411, 470, 501, 504, 531, 563, 603, 623, 669, 802, 858], "permittivity_that_each_adds": [0.7, 0.74, 1.6, 0.35, 0.31, 0.01, 1.28, 0.27, 1.71, 5.71, 7.58, 0.11, 0.91, 0.5, 0.05, 1.38, 0.21, 0.1, 1.07, 0.28, 0.31, 0.11, 0.01, 0.0, 0.15, 0.18, 0.03], "other_optical_frequencies_cm-1": [], "highest_polar_longitudinal_frequency_cm-1": 869}, "structure": {"cell": {"a": 12.033, "b": 4.097, "c": 6.015, "beta": 113.26}, "sites": [["La", "2a", 0, 0, 0], ["La", "2a", 0.216, 0, 0.6355], ["Ta", "2a", 0.4575, 0, 0.4362], ["Ta", "2a", 0.749, 0, 0.1481], ["N", "2a", 0.2565, 0, 0.2246], ["N", "2a", 0.4321, 0, 0.7579], ["N", "2a", 0.5611, 0, 0.8002], ["N", "2a", 0.5904, 0, 0.3187], ["N", "2a", 0.7835, 0, 0.8726], ["N", "2a", 0.9282, 0, 0.3757]], "relaxed_in": "r²SCAN", "starting_structure": "a calculated one from the Alexandria database"}, "ground_state": {"method": "r²SCAN", "program": "dft", "energy_above_hull_meV_per_atom": 62, "magnetic_order": "none"}, "notes_on_the_results": {"notes": ["The k-mesh may be coarse for the vibrations. It wasn't refined further, since a small error in their forces would change the static permittivity by under 4%.", "Of the 25.7 that the ions add to the mean permittivity, 7.58 comes from the vibration at 296 cm⁻¹ (kinetic energy 90% N) and 5.71 from that at 293 cm⁻¹ (82% N). The lowest vibration that adds 0.1 or more is at 91 cm⁻¹ (54% La and 42% Ta), and adds 0.70. The polar vibrations' mean frequency, weighted by what each adds and taken over inverse squares, is 209 cm⁻¹.", "The lowest optical vibration's kinetic energy is 54% La and 42% Ta, and the highest one's 99% N."], "on_the_method": {"known_error": "In our tests against measurements, in r²SCAN, electronic permittivities over 5, in transition metals' compounds, were typically 16% too high (12 crystals), and static ones from 20 to 40 were 16% off (20, mostly measured at room temperature)."}}, "run_times": {"this_property": ["r²SCAN DFPT Γ-point phonons, permittivity and Born charges with their ground state (10 atoms, 120 k-points, further k-points of its own for the field's response): 76 s on 16 vCPUs (Intel Xeon)."]}}